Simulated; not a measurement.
{"property": "capture of carriers at a defect's level", "host": "α-Al₂O₃", "formula": "Al2O3", "space_group": "R-3c", "defect": "Ca on a site of Al next to Si on a site of Al", "symbol": "Ca_Al–Si_Al", "level": "(+2/+1)", "series": ["Capture at the levels of Ca_Al–Si_Al in α-Al₂O₃", "Capture at the (+2/+1) level of Ca_Al in α-Al₂O₃, alone and with a neighbouring defect", "Capture at the (+2/+1) level of Si_Al in α-Al₂O₃, alone and with a neighbouring defect"], "method": "Every value is calculated by DFT, and not measured, in our plane-wave PAW DFT code. Each is under its method's name: the screened hybrid HSE06; DD-r²SCAN, which is r²SCAN with a share of 1/ε∞ = 0.322 of unscreened exact exchange; the middle-range hybrid HISS; or plain r²SCAN, whose gap is too narrow. The cell has 190 sites, on r²SCAN's lattice, with one mean-value k-point and smooth cutoffs centred on 510 eV (HSE06 and HISS) and 540 eV (DD-r²SCAN and r²SCAN). Each charge's start came from a search of many sites, shapes and spins in r²SCAN and HSE06, on an earlier build. HSE06 relaxed those starts. To find two states that a downhill path joins, one charge's structure is then given the other charge and relaxed. Each method relaxed both states at those spins, and followed each along the line through the minima, with closed shells kept unpolarised. Lower electronic states were searched for at both minima's structures, and not at the other points. The points take a looser SCF tolerance than the default, which moved a test's energy by under 0.2 meV. Where the carrier leaves its orbital on the defect, the difference of the two curves is extended as a straight line. Levels have Kumagai and Oba's correction (Phys. Rev. B 89, 195205), and count from that method's own band edges. The ions beyond the cell are added, as a second vibration that a point charge displaces, to the relaxation energies, Huang–Rhys factors, light, barriers and cross-sections. Cross-sections follow Alkauskas, Yan and Van de Walle (Phys. Rev. B 90, 075202), on each method's anharmonic curves. All take HSE06's electron–phonon coupling with the bands within 26 meV of the edge, uncorrected for the cell's charge, and a point charge's Sommerfeld factor at HSE06's harmonic mean mass. That analysis is by our own code. There is no spin–orbit coupling, dispersion term, vibrational entropy or narrowing of the gap by vibrations.", "lab_check": {"result": "This kind missed most of the marks that were set before it was compared with measurements. Only its levels passed. The figures are HSE06's, mostly for Si, Ge and GaN, and no gate oxide or silicon nitride was checked.", "levels": "Passed in HSE06 and DD-r²SCAN, and missed in the other two. 55 of 57 were found, and missed by 0.13 eV on average (10% of the gap), and by up to 0.67. DD-r²SCAN's missed by 0.13, HISS's by 0.18 and r²SCAN's by 0.28. Differences within a host missed by 0.14 eV, which is 90% of their mean size, though those over 0.2 eV had the right sign in 93% of pairs. The only three in oxides (Ga₂O₃ and ZnO) were all about 0.4 eV too shallow (34 to 71% of their depth). HSE06's gaps of GaN and AlN are 8% too narrow, and the other hybrids' 5 to 16% too wide. Oxides' gaps may be further off.", "relaxation_energies": "Missed. 20 were too large by 0.17 eV on average (53% of the measured mean), as an offset and not a factor, and the other hybrids' were larger still. In GaN about 0.07 eV of that comes from how the measured ones are defined. Changes within a host were good to 28%, and those over 0.1 eV had the right sign in 96% of pairs. Ten phonon energies were 37% too low, largely as they leave out the ions beyond the cell.", "light": "Missed. All 16 energies were too low, by 0.45 eV on average (17%; DD-r²SCAN's missed by 12% and HISS's by 11%) and by up to 1.3 in ZnO, though changes over 0.2 eV within a host all had the right sign. Ten widths in GaN were within 11% on average, but their order was unreliable.", "cross_sections": "Missed badly. 30 of 44 got a value. The 16 that release under three times their relaxation energy were off by a median factor of 10, and by up to 10⁵. The other 14 were off by a median factor of about 6,000, and by up to 10¹⁰ or more, nearly all too low, as were all 7 at attractive centres.", "barriers": "Missed. The cross-sections' own had a value for only 11, which missed by 0.02 eV on average, or as much as their size. Of the 16 classical barriers on the curves, 8 were under 0.1 eV, and the rest were 0.12 to 2.3 eV. So a high barrier or a small cross-section here doesn't show that the real capture is slow."}, "known_error": "A random sample, of 69 levels of 25 defects, was repeated in HSE06 in a cell about twice as large, at one k-point. In gaps over 2 eV the levels moved by 0.3% of the gap on average, the relaxation energies by 1.5% of their mean and the barriers by 5% of theirs. In narrower gaps those were 1.3%, 7% and 27%, the last mostly in a few cases. Cross-sections typically moved under twofold, but at worst by over 10⁵ (in Ge). By the later, fuller set of those repeats, about one in nine distances between the minima, and one in seven Huang–Rhys factors, moved by 10% or more. Searching 26 crossings in all coordinates changed their barriers by about 20% of their mean, and lowered 5 by over 0.1 eV. In a small cell, VASP's HSE06 repeated 172 sums of the two relaxation energies to 0.3% of their mean in the wider gaps, and to 0.5% in the narrower. In one more it ended in another electronic state, and was 55% higher. A barrier that rests on an extended curve is rough. Searching 61 defects again, with three times the random moves, found a lower state at 7 of their 183 stable charges (4%).", "definitions": "Q is the mass-weighted distance along the straight line from the higher charge's minimum (x = 0) to the lower's (x = 1). A charge's relaxation energy is its energy at the other's structure above its own minimum. Its phonon energy is from the cell's curvature along Q about that minimum, and its Huang–Rhys factor counts the phonons in its relaxation. A barrier on the curves is the least classical energy at which the two states meet, with the carrier at its band's edge. Tunnelling or a crossing off the line can make a real activation energy far lower, and a repulsive centre's field adds to it. Marcus's is (released − λ)²/4λ, for the mean relaxation energy λ, where the two are within twofold. A capture is inverted if it releases more than the final charge's relaxation energy. Light's energies are vertical ones, between the level and that band's edge. They're given where they lie in the gap and both charges keep the carrier on the defect, and don't show that it glows. A width is at half height, for a Gaussian. It takes one vibration along the line for all those in the cell, and so is narrower than they would give wherever soft and stiff ones both take part. A cross-section is for direct capture by many phonons alone, into one final structure, and is the coefficient over √(3kT/m), with the density-of-states mass. It leaves out capture through excited or hydrogen-like states, other vibrations, Auger capture and light, so a real one can be far larger. The carrier is taken to be in its band, though many oxides trap holes by themselves. A host's atom between the sites, with an empty site beside it, has sometimes just swung aside by about 1 Å, with its bonds whole. A small v is a vacancy.", "notes_with_values_in_HSE06_unless_they_name_another_method": ["Some of these results are doubtful; see the notes after them."], "band_gap_eV": {"HSE06": 8.11, "DD-r²SCAN": 10.15, "HISS": 9.45, "r²SCAN": 7.15}, "level_above_valence_band_eV": {"HSE06": 0.37, "DD-r²SCAN": 1.36, "HISS": 0.81, "r²SCAN": -0.21}, "distance_between_the_minima_u½Å": {"HSE06": 1.8, "DD-r²SCAN": 2.15, "HISS": 2.13, "r²SCAN": 1.49}, "longest_move_of_an_atom_Å": {"HSE06": 0.18, "DD-r²SCAN": 0.2, "HISS": 0.2, "r²SCAN": 0.14}, "part_of_each_relaxation_energy_from_ions_beyond_the_cell_eV": 0.39, "states": [{"charge": 2, "net_spin_μB": 2, "structure_in_HSE06": "One Si lies on a 6-fold site of Al, with 6 O at 1.80 to 1.84 Å. One Ca lies 0.40 Å from a 6-fold site of Al, with 6 O at 2.07 to 2.35 Å. Those two atoms are 2.93 Å apart.", "relaxation_is_a_rough_one_from_an_extended_curve_in": "HSE06 and r²SCAN", "relaxation_energy_eV": {"HSE06": 1.39, "DD-r²SCAN": 1.53, "HISS": 1.46, "r²SCAN": 0.63}, "phonon_energy_meV": {"HSE06": 51, "DD-r²SCAN": 50, "HISS": 50, "r²SCAN": 39}, "Huang_Rhys_factor": {"HSE06": 23.0, "DD-r²SCAN": 26.0, "HISS": 25.0, "r²SCAN": 9.7}}, {"charge": 1, "net_spin_μB": 1, "structure_in_HSE06": "One Si lies on a 6-fold site of Al, with 6 O at 1.80 to 1.84 Å. One Ca lies 0.38 Å from a 6-fold site of Al, with 6 O at 2.06 to 2.36 Å. Those two atoms are 2.91 Å apart.", "relaxation_energy_eV": {"HSE06": 1.55, "DD-r²SCAN": 1.91, "HISS": 1.91, "r²SCAN": 0.86}, "phonon_energy_meV": {"HSE06": 60, "DD-r²SCAN": 56, "HISS": 56, "r²SCAN": 56}, "Huang_Rhys_factor": {"HSE06": 23.0, "DD-r²SCAN": 31.0, "HISS": 30.0, "r²SCAN": 12.0}}], "electron_capture": {"reaction": "Ca_Al–Si_Al(+2) + e⁻ → Ca_Al–Si_Al(+1)", "centre": "attractive", "energy_released_eV": {"HSE06": 7.74, "DD-r²SCAN": 8.79, "HISS": 8.64, "r²SCAN": 7.36}, "barrier_rests_on_an_extended_curve_in": "HSE06, DD-r²SCAN, HISS and r²SCAN", "barrier_on_the_curves_eV": {"HSE06": "over 2.5", "DD-r²SCAN": "over 2.5", "HISS": "over 2.5", "r²SCAN": "over 2.5"}, "Marcus's_barrier_eV": {"HSE06": "over 2.5", "DD-r²SCAN": "over 2.5", "HISS": "over 2.5", "r²SCAN": "over 2.5"}, "emitted_light_eV": {"HSE06": 6.19, "DD-r²SCAN": 6.87, "HISS": 6.73, "r²SCAN": 6.5}, "its_width_at_0_K_eV": {"DD-r²SCAN": 0.81, "HISS": 0.81, "r²SCAN": 0.55}, "doubts_on_the_cross_section": "In HSE06 the capture releases over three times its relaxation energy, where one vibration gives far too little, and other routes usually take over. The coupling was taken at a minimum beyond the stretch over which the curves follow one orbital, so it may be another orbital's. An attractive centre often captures much faster through its hydrogen-like states.", "direct_multiphonon_cross_section_at_300_K_cm²": {"HSE06": "under 1e-24", "DD-r²SCAN": "under 1e-24", "HISS": "under 1e-24", "r²SCAN": "under 1e-24"}, "in_HSE06": {"coupling_eV_per_u½Å": 0.0078, "coupling_taken_at": "Ca_Al–Si_Al(+2)", "Sommerfeld_factor_at_300_K": 20.0}}, "hole_capture": {"reaction": "Ca_Al–Si_Al(+1) + h⁺ → Ca_Al–Si_Al(+2)", "centre": "repulsive", "energy_released_eV": {"HSE06": 0.37, "DD-r²SCAN": 1.36, "HISS": 0.81, "r²SCAN": -0.21}, "barrier_rests_on_an_extended_curve_in": "HSE06, DD-r²SCAN, HISS and r²SCAN", "barrier_on_the_curves_eV": {"DD-r²SCAN": 0.01}, "Marcus's_barrier_eV": {"HSE06": 0.21, "DD-r²SCAN": 0.02, "HISS": 0.11, "r²SCAN": 0.31}, "absorbed_light_that_frees_the_carrier_eV": {"HSE06": 1.93, "DD-r²SCAN": 3.28, "HISS": 2.71, "r²SCAN": 0.65}, "doubts_on_the_cross_section": "The coupling along the line is very weak, as it is where symmetry forbids it, so other vibrations, or a band just past the edge, may carry the capture. The coupling was taken at a minimum beyond the stretch over which the curves follow one orbital, so it may be another orbital's.", "direct_multiphonon_cross_section_at_300_K_cm²": {"HSE06": 1.1e-22, "DD-r²SCAN": 7.2e-20, "HISS": 2.7e-21, "r²SCAN": "under 1e-24"}, "its_range_among_the_hybrids_in_decades": 2.8, "in_HSE06": {"coupling_eV_per_u½Å": 0.0027, "coupling_taken_at": "Ca_Al–Si_Al(+2)", "Sommerfeld_factor_at_300_K": 0.0013, "coefficient_at_300_K_cm³_per_s": 8.4e-16, "cross_section_cm²": {"150 K": 3.5e-24, "450 K": 9.1e-22}, "its_activation_energy_near_300_K_eV": 0.14}}, "agreement_between_methods": {"the_level_lies": {"in the gap's lower half": "HSE06, DD-r²SCAN and HISS", "outside the gap": "r²SCAN"}, "the_lower_barrier_on_the_curves_is": {"the hole's": "HSE06, DD-r²SCAN, HISS and r²SCAN"}, "the_electron's_capture_is": {"inverted": "HSE06, DD-r²SCAN, HISS and r²SCAN"}, "the_hole's_capture_is": {"not inverted": "HSE06, DD-r²SCAN, HISS and r²SCAN"}, "range_of_λ_among_the_hybrids_as_percent_of_its_mean": 15}, "atoms_in_HSE06": {"orbital_that_takes_the_carrier": "By Löwdin's projections at x = 0.5 and one k-point, which can make like atoms differ, it has 39% on O13 (mostly p) and 36% on O8 (mostly p), and 12% on the half of the atoms that is furthest from the defect.", "bonds_and_near_distances_that_change_most_Å_from_+2_to_+1": ["O8–O13 2.14 → 2.37", "O13–Al1 2.190 → 1.999", "Al3–O13 1.967 → 1.810", "Al1–O11 1.803 → 1.894", "Al2–O15 1.893 → 1.982", "O10–Ca1 2.954 → 3.036", "O8–Ca1 2.143 → 2.064"], "columns": "atom | place at x = 0, in Å from the defect's middle | move to x = 1, in Å | moments at x = 0 and 1, in μB | Bader charges likewise", "nearest_atoms": ["Si1 | -0.03 -0.03 -1.46 | 0.00 -0.01 0.00 | 0.00 0.00 | 3.30 3.30", "Ca1 | 0.03 0.03 1.46 | -0.09 0.01 -0.02 | 0.04 0.02 | 1.56 1.55", "O1 | -0.88 1.27 -2.37 | 0.00 0.00 -0.01 | 0.00 0.00 | -1.70 -1.70", "O2 | -0.72 -1.42 -2.36 | 0.00 0.00 -0.01 | 0.00 0.00 | -1.70 -1.71", "O3 | 1.53 0.06 -2.37 | 0.00 0.00 0.00 | 0.00 0.00 | -1.70 -1.70", "O4 | -1.47 -0.04 -0.34 | -0.02 -0.01 -0.02 | 0.01 0.00 | -1.68 -1.68", "O5 | 0.74 -1.27 -0.35 | -0.01 0.01 0.00 | 0.00 0.00 | -1.68 -1.68", "O6 | 0.69 1.26 -0.36 | -0.01 0.01 -0.01 | 0.00 0.00 | -1.68 -1.68", "O7 | -1.09 -1.64 1.95 | -0.01 -0.03 0.00 | 0.00 0.00 | -1.67 -1.67", "O8 | 2.09 -0.23 1.97 | -0.17 0.07 -0.02 | 0.36 0.00 | -1.38 -1.67", "O9 | -0.92 1.89 1.96 | -0.01 0.04 0.01 | 0.40 0.39 | -1.35 -1.35", "O10 | 0.90 1.27 4.00 | -0.01 0.03 0.04 | 0.01 0.00 | -1.72 -1.73", "O11 | 0.67 -1.50 4.05 | 0.03 -0.01 0.00 | 0.00 0.00 | -1.73 -1.72", "Al1 | 2.34 -1.45 3.36 | 0.08 0.04 -0.12 | 0.01 0.00 | 2.58 2.59", "O12 | -0.79 4.00 1.83 | -0.01 0.03 0.00 | 0.45 0.46 | -1.31 -1.31", "O13 | 3.88 -1.40 1.81 | 0.02 -0.07 0.09 | 0.49 0.00 | -1.28 -1.72", "O14 | -3.21 -2.70 1.90 | -0.01 0.00 0.00 | 0.00 0.00 | -1.72 -1.72", "Al2 | 4.79 0.03 1.01 | -0.04 -0.08 0.07 | 0.01 0.00 | 2.59 2.59", "Al3 | 4.77 -2.83 2.82 | -0.01 0.03 -0.06 | 0.01 0.00 | 2.59 2.59", "O15 | 5.47 1.25 -0.27 | 0.00 -0.02 0.01 | 0.00 0.00 | -1.73 -1.72"]}, "curves_in_HSE06": {"columns": "x | Q in u½Å | the cell's energy in eV above its own minimum, of Ca_Al–Si_Al(+2) | of Ca_Al–Si_Al(+1). Brackets mark a point that the curve leaves out, as one charge's electrons are changing their state there or before it, and a dash one that wasn't obtained.", "points": ["-1.55 | -2.78 | 2.605 | –", "-1.15 | -2.06 | 1.405 | –", "-0.76 | -1.37 | 0.607 | –", "-0.38 | -0.69 | 0.151 | (1.464)", "0.00 | 0.00 | 0.000 | (1.160)", "0.25 | 0.45 | 0.061 | 0.748", "0.50 | 0.90 | 0.232 | 0.340", "0.75 | 1.35 | (0.473) | 0.086", "1.00 | 1.80 | (0.653) | 0.000", "1.32 | 2.37 | (0.828) | 0.146", "1.65 | 2.96 | (1.273) | 0.609", "1.97 | 3.54 | – | 1.410", "2.30 | 4.14 | – | 2.612"]}, "host_crystal": {"primitive_cell_Å": ["-4.7596 0.0000 0.0000", "2.3798 -4.1219 0.0000", "-2.3798 1.3740 4.3321"], "supercell_matrix": [[-2, -3, -1], [0, 2, -1], [3, 0, -1]], "nearest_image_Å": 12.7, "means_over_directions_in_r²SCAN": {"optical_permittivity": 3.1, "static_permittivity": 10.1, "mean_longitudinal_optical_phonon_meV": 108}, "masses_of_one_band_and_valley_in_HSE06": {"electron": {"density_of_states": 0.38, "harmonic_mean": 0.38}, "hole": {"density_of_states": 2.1, "harmonic_mean": 0.9}}}, "notes_on_the_results": {"notes_with_values_in_HSE06_unless_they_name_another_method": ["In HSE06, DD-r²SCAN and HISS the carrier changes its orbital on the defect between the minima. The curves keep to one orbital, so barriers beyond that change are less sure.", "In r²SCAN the level lies outside the gap, so one of the two charges would give up its carrier to a band."]}, "run_times": ["HSE06 relaxation and search for lower electronic states in our DFT code, 3 runs (190 atoms): 21 to 36 s each on one H100.", "HSE06 in our DFT code: both charges' relaxations, the points of both curves, and the searches for lower electronic states (190 atoms): 195 s on one H100.", "HSE06 relaxation of the perfect supercell, and band edges in the primitive cell, in our DFT code (190 atoms): 22 s on one H200.", "HSE06 electron–phonon couplings with the band edges in our DFT code (190 atoms): 152 s on one H100.", "DD-r²SCAN in our DFT code: both charges' relaxations, the points of both curves, and the searches for lower electronic states (190 atoms): 322 s on one H100.", "DD-r²SCAN relaxation of the perfect supercell, and band edges in the primitive cell, in our DFT code (190 atoms): 14 s on one H200.", "HISS in our DFT code: both charges' relaxations, the points of both curves, and the searches for lower electronic states (190 atoms): 423 s on one H100.", "HISS relaxation of the perfect supercell, and band edges in the primitive cell, in our DFT code (190 atoms): 28 s on one H200.", "r²SCAN in our DFT code: both charges' relaxations, the points of both curves, and the searches for lower electronic states (190 atoms): 1,070 s on 32 vCPUs (AMD EPYC 9755).", "r²SCAN relaxation of the perfect supercell, and band edges in the primitive cell, in our DFT code (190 atoms): 12 s on 32 vCPUs (AMD EPYC)."]}